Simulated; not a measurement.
{"formula": "ZrPdIn", "space_group": "P-62m", "property": "relaxed structure and formation energy", "method": {"name": "r²SCAN", "program": "dft", "known_error": "On alloys and other crystals with few anions or none in our tests, it missed measured formation enthalpies by 0.05 eV per atom and volumes by 1.5% on average. Its competing phases and elements may have used any of our builds. Put on one zero, their energies agreed within 0.13 meV per atom in nine of ten, but about one magnetic run in fifty ended in another state."}, "notes": ["A learned potential took the relaxation's first steps, and DFT finished it. No distortion of lower symmetry was looked for, except any that an order of spins or orbitals brings, so the crystal may be unstable against one.", "The hull is built from a list of measured and predicted phases of these elements, in the same method. Most of those were relaxed by a learned potential and then loosely by DFT, which in a few left the potential's cell as it was.", "In our tests the cohesive energies of 22 transition metals missed by 0.4 eV per atom on average, and a compound carries its elements' errors in proportion.", "The states at the Fermi level are averaged over about 0.1 eV.", "A label such as Pd1 counts that element's sites, in the structure's order.", "The formation energy is relative to ω-Zr (lower in r²SCAN than its usual form), fcc Pd (ferromagnetic in r²SCAN, unlike the real metal; the moments lower that metal by about 10 meV per Pd atom) and tetragonal In."], "structure": {"cell": {"a": 7.513, "c": 3.579}, "sites": [["Zr", "3f", 0.3988, 0, 0], ["Pd", "1a", 0, 0, 0], ["Pd", "2d", "1/3", "2/3", 0.5], ["In", "3g", 0.7312, 0, 0.5]], "relaxed_in": "r²SCAN", "before_relaxation": {"source": "a calculated one from the Alexandria database", "space_group": "P-62m", "cell": {"a": 7.649, "c": 3.505}, "sites": [["Zr", "3f", 0.3943, 0, 0], ["Pd", "1a", 0, 0, 0], ["Pd", "2d", "1/3", "2/3", 0.5], ["In", "3g", 0.7271, 0, 0.5]]}}, "values": {"formation_energy_eV_per_atom": -0.676, "energy_above_hull_meV_per_atom": 7, "cohesive_energy_eV_per_atom": 4.74, "band_gap_eV": 0.0, "states_at_fermi_level_per_eV_per_atom": 0.44, "unenhanced_sommerfeld_coefficient_mJ_per_K2_per_mol_of_atoms": 1.04, "density_g_per_cm3": 8.9, "volume_Å3_per_atom": 19.44, "magnetic_order": "none", "dimensions_of_bonding": 3, "is_polar": false, "nearest_neighbours_Å": {"Pd–In": 2.7, "Zr–Pd": 2.91}, "neighbours": {"Zr": "5 Pd (4 at 2.91 and 1 at 3.00 Å), 6 In (2 at 3.07 and 4 at 3.19 Å) and 2 Zr at 3.58 Å", "Pd1": "6 In at 2.70 Å and 3 Zr at 3.00 Å", "Pd2": "3 In at 2.78 Å and 6 Zr at 2.91 Å", "In": "4 Pd (2 at 2.70 and 2 at 2.78 Å) and 6 Zr (2 at 3.07 and 4 at 3.19 Å)"}, "shortest_distances_of_other_pairs_Å": {"In–In": 3.5, "Pd–Pd": 3.58}, "lowest_mixture_of_other_formulas": [{"formula": "Zr2Pd2In", "space_group": "P4_2/mnm", "share_of_atoms": 0.417, "formation_energy_eV_per_atom": -0.726, "structure_is_from": "the Materials Project"}, {"formula": "Pd2ZrIn", "space_group": "Fm-3m", "share_of_atoms": 0.333, "formation_energy_eV_per_atom": -0.752, "structure_is_from": "the Materials Project"}, {"formula": "ZrIn2", "space_group": "I4_1/amd", "share_of_atoms": 0.25, "formation_energy_eV_per_atom": -0.4, "structure_is_from": "the Materials Project"}], "energy_above_that_mixture_meV_per_atom": -23}, "notes_on_the_results": {"notes": ["The crystal lies 7 meV per atom above another structure of this formula, one from our own calculations in space group P-62c. That structure has a formation energy of −0.683 eV per atom and 19.4 Å³ per atom, and is listed with 18 atoms in its primitive cell. On its own mesh of k-points, that structure's gap is zero in r²SCAN.", "The relaxed crystal is itself among the listed phases, one from OQMD.", "No lower state came from starting with parallel or opposed spins. The first, coarse run had moments, which died in the relaxation."]}, "run_times": {"relaxation_and_ground_state": ["The learned potential PET-MAD, first guess at the structure, which DFT may not use (9 atoms): 15 s on 4 vCPUs (AMD EPYC).", "r²SCAN single point, 9 runs: from 11 s (9 atoms, 250 k-points, light settings) to 41 s (18 atoms, 5×5×5 k-mesh, spin-polarised, light settings) on 4 vCPUs (AMD EPYC), summing to 3.5 min.", "r²SCAN single point, 3 runs (18 atoms, spin-polarised, light settings): from 27 s (5×5×5 k-mesh) to 46 s (180 k-points) on 16 vCPUs (AMD EPYC), summing to 1.7 min.", "r²SCAN relaxation, 2 runs (9 atoms, 275 k-points, spin-polarised, 9 steps): 32 s each on 16 vCPUs (AMD EPYC).", "r²SCAN single point with band energies (9 atoms, 297 k-points, bands at 132 k-points): 16 s on 16 vCPUs (AMD EPYC).", "Together these used 63 vCPU-minutes."]}}